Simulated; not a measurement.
{"formula": "Ag2CdGeSe4", "space_group": "I-42m", "property": "point defect", "of": {"defect": "N on Se's site"}, "method": {"name": "DD-RSH-CAM supercell at one k-point, with the atoms held where r²SCAN+rVV10 left them after a search in PBEsol, and corrected for its size", "program": "VASP 6.6.1, with our DFT code for the band gap and the permittivities, and pydefect 0.10.1 for the correction", "known_error": "Four deep acceptors' levels were 0.4 to 1.2 eV deeper than measured."}, "notes": ["Those differ slightly, which adds to the error of any difference between the runs, and can by itself fail a check.", "Charges from +1 to −1 were calculated, in a supercell of 48 atoms whose images lie 11.1 Å apart. There, at one mean-value k-point, away from Γ, VASP relaxed nine defect structures with PBEsol, and then, with r²SCAN+rVV10, the best at each charge that the defect held. A relaxation stops, often at its first step in the second functional, once it is predicted to gain under 4 meV more in the first or 8 meV in the second, and that gain is counted. One that runs out of steps may have up to 50 meV left. The size correction (after Kumagai and Oba) uses a static permittivity of 10.2 to 11.7 by axis, from our DFT code's perturbation theory with r²SCAN. That functional gives this crystal a direct gap of only 0.32 eV, so the permittivity is a rough one, from a coarse k-mesh that avoids the points of high symmetry.", "Only the nearest neighbours are listed, so longer bonds may be left out.", "The remaining notes are on the crystal's structure and ground state.", "r²SCAN+rVV10 puts Cu's and Ag's filled d levels too high, so such a compound's gap is typically 0.6 to 1.1 eV too narrow, and can close."], "caution": "Some of these results are doubtful; see the notes after them.", "values": {"host_band_gap_eV": 1.18, "stable_charges": [0, -1], "transition_levels": [{"charges": "0/-1", "above_valence_band_eV": 0.46, "below_conduction_band_eV": 0.73}]}, "structure": {"cell": {"a": 5.856, "c": 12.126}, "sites": [["Ag", "4d", 0, 0.5, 0.25], ["Cd", "2a", 0, 0, 0], ["Ge", "2b", 0, 0, 0.5], ["Se", "8i", 0.2286, 0.2286, 0.3812]], "relaxed_in": "r²SCAN+rVV10", "starting_structure": "a calculated one, made by putting other elements into a structure from the Materials Project or the Crystallography Open Database and relaxing it with the learned potential PET-OMat"}, "ground_state": {"method": "r²SCAN+rVV10", "program": "our DFT code", "energy_above_hull_meV_per_atom": 21, "magnetic_order": "none"}, "notes_on_the_results": {"notes": ["VASP then ran DD-RSH-CAM on two of the defect's structures and on the perfect cell, with the atoms held. Those are the states that were stable in r²SCAN or might become so, and the hybrid hasn't tested any other charge. The valence-band top is the perfect cell's highest level, moved by r²SCAN's step from its k-point to the true top, and the gap of 1.2 eV is DD-RSH-CAM's by our DFT code. DD-RSH-CAM's share of exact exchange falls from 100% at short range to 11% at long range, which is the inverse of the crystal's electronic permittivity, and is half way between at 0.4 Å.", "As the Fermi level rises through the gap, the defect's charge goes from 0 to −1. (0/−1) lies 0.46 eV above the valence-band top and 0.73 eV below the conduction-band bottom. No positive state was found to be stable in the gap.", "Counting from the valence-band top, the study from r²SCAN+rVV10's energies, in HSE06's gap of 0.9 eV, has (0/−1) at 0.45 eV. That puts (0/−1) 0.42 eV below HSE06's conduction-band bottom.", "At a charge of −1, it has 1 Ge at 1.80 Å, 1 Cd at 2.20 Å and 2 Ag at 2.21 Å, where Se had 1 Ge at 2.38 Å, 2 Ag at 2.62 Å and 1 Cd at 2.67 Å, and lies 0.3 Å off the site. At a charge of 0, with one unpaired electron and 51% of the atoms' spin on one N, it has 1 Ge at 1.84 Å, 2 Ag at 2.18 Å and 1 Cd at 2.25 Å, where Se had 1 Ge at 2.38 Å, 2 Ag at 2.62 Å and 1 Cd at 2.67 Å, and lies 0.4 Å off the site, and 2 Ag atoms have moved 0.7 to 0.8 Å towards the defect's site.", "At a charge of −1, DD-RSH-CAM leaves a force of 0.8 eV/Å, net of any in the perfect cell, on an atom, so that state might gain up to some tenths of an eV by relaxing."]}, "run_times": {"this_property": ["Our DFT code, r²SCAN DFPT permittivity and Born charges with their ground state (8 atoms, 200 k-points, further k-points of its own for the field's response): 43 s on 16 vCPUs (AMD EPYC).", "Our DFT code, RPA@r²SCAN dielectric matrix at one q-point with its ground state (8 atoms, 4 k-points, 867 empty bands, 150 eV screening cutoff): 18 s on 16 vCPUs (AMD EPYC).", "Our DFT code, DD-RSH-CAM single point (8 atoms, 75 k-points): 61 s on 16 vCPUs (AMD EPYC).", "Our DFT code, DD-RSH-CAM's screened stand-in single point with band energies (8 atoms, 75 k-points, bands at 2 k-points): 98 s on 16 vCPUs (AMD EPYC).", "Our DFT code, r²SCAN single point, 2 runs (8 atoms): 10 s (75 k-points) and 18 s (200 k-points) on 4 vCPUs (AMD EPYC).", "Our DFT code, r²SCAN single point with band energies, 3 runs (8 atoms): from 12 s (147 k-points, bands at 3 k-points) to 26 s (147 k-points, bands at 70 k-points) on 4 vCPUs (AMD EPYC), summing to 50 s.", "Our DFT code, HSE06 single point with band energies (8 atoms, 75 k-points, bands at 1 k-point): 52 s on 16 vCPUs (AMD EPYC).", "Our DFT code, HSE06 single point (8 atoms, 75 k-points): 32 s on 16 vCPUs (AMD EPYC).", "Our DFT code, r²SCAN DFPT permittivity and Born charges with their ground state (8 atoms, 75 k-points): 15 min on 4 vCPUs (AMD EPYC).", "Our DFT code, r²SCAN DFPT Γ-point phonons with their ground state (8 atoms, 75 k-points): 15 min on 16 vCPUs (AMD EPYC).", "pydefect, finite-size charge corrections, 13 runs: 2 to 3 s each on 4 vCPUs (AMD EPYC), summing to 31 s.", "Its runs, timed or not, include those on the perfect crystal, and the semilocal search for the defect's structures."]}}